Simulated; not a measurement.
{"compound": "Mo(C5H8N2)2(C5H7N2)2(NtBu)2", "formula": "C28H48MoN10", "g_per_mol": 620.7, "ligands_with_charges_guessed_from_their_bond_lengths": {"C5H8N2": "Cc1cc(C)[nH]n1, bound by 1 N", "C5H7N2": "Cc1cc(C)[n-]n1, bound by 1 N", "NtBu": "CC(C)(C)[N-2], bound by 1 N"}, "crystal": "The start is a measured structure (at 295 K, El-Kadri et al., 2006, doi:10.1039/b515378f; COD 7006909). As it's used here, it's in Pc and is made of molecules, with 2 C28H48MoN10 in a primitive cell.", "method": "Plane-wave PAW DFT in VASP 6.6.1, at 520 eV, without spin–orbit coupling. rev-vdW-DF2 relaxed the crystal, with its cell and in its starting symmetry unless a mode at Γ proved clearly unstable, and the free molecule. r²SCAN-D4, r²SCAN+rVV10 and, in all but the dearest crystals, PBE0-D4 are single points on those structures. The compound is taken to stay this crystal and to evaporate whole: melting, other crystal forms, the loss of a ligand and decomposition weren't calculated, so a value doesn't show that it can be sublimed. Each molecule is in a cube that keeps it over 9 Å from its images, with a dipole correction. The crystal's k-mesh is 2×2×1 for its energies, in a primitive cell of 9.6×9.6×17.1 Å, and repeats over at least 10.5 Å for its relaxation. PBE0's exact exchange is cut off at 7 Å in both phases. No larger or smaller molecule was tried in the vapour. Its vibrations weren't calculated, so it has no vapour pressure, and the crystal's stability is untested.", "known_errors": ["In a check against measurements, rev-vdW-DF2 met our marks for enthalpies and temperatures, but missed our mark for changes between like compounds. They're mostly halides, carbonyls, cyclopentadienyls and β-diketonates, with no amide or alkoxide. Some vibrations, single points and gases' shapes were redone after its first scores.", "On 69 measured crystals the enthalpy's mean error was 13% in rev-vdW-DF2, 13% in r²SCAN-D4, 19% in r²SCAN+rVV10 and 11% in PBE0-D4, with biases of +8%, +3%, +17% and +3%. Part of that is the measurements', as two of one compound differ by 13% on average, in the 39 that have several. In rev-vdW-DF2 the change between 92 like pairs was off by 14 kJ/mol (81% of its mean size), with the right sign in 40 of the 53 changes of 10 kJ/mol or more.", "On 29, the kelvins at which a measured pressure is reached were off by 8%, 12%, 8% and 12%, in that order of methods, and the pressures by a mean 1.0, 1.6, 1.0 and 1.7 powers of ten. For the 16 metal-organics, hypothetical packings included, log10 of the calculated pressure over the measured one averaged +1.2, +1.9, +0.1 and +2.4, and 9 M(acac)3's entropies of sublimation were 12 to 20% too high, which r²SCAN+rVV10's high enthalpies offset.", "Hypothetical packings were off by 24% in 25 enthalpies and 15% in 6 temperatures, in rev-vdW-DF2. The worst temperature, ZrBr4's, was off by -44%.", "A second DFT program, our DFT code, repeated 44 early crystals' static energies on the same structures. It differed by a mean 1.5% in r²SCAN+rVV10, but was always lower in rev-vdW-DF2: by 4 to 7% for compounds with carbon, and by up to 18% for halides.", "In small crystals, 680 eV (six tested) or finer grids (five) moved the static energies by 0.6% at most. Another 3 Å on the least vacuum and the mesh's least repeat (eleven) moved them by up to 0.3%, or 2% in SbI3. A larger cell for the vibrations moved six crystals' entropies by up to 1.6%, and their lowest optical modes by up to 7%, but in 39 whose first cell had forces of over 0.04 eV/Å it moved the entropy by up to 6%, and in 17 of those a low mode by 10 to 58%. ", "For a random 30 early molecules of over 35 atoms, a longer search of the gas's shapes, from another seed, gained at most 0.6 kJ/mol (0.3% of the static energy). "], "spin": {"net_unpaired_electrons": "0", "about": "No other spin of the crystal's own molecule was calculated."}, "sublimation": [{"change": "Mo(C5H8N2)2(C5H7N2)2(NtBu)2, crystal → Mo(C5H8N2)2(C5H7N2)2(NtBu)2, gas", "static_energy_kJ_per_mol": {"rev-vdW-DF2": 171.4, "r²SCAN-D4": 155.3, "r²SCAN+rVV10": 181.5, "PBE0-D4": 145.1, "range": "36.4 kJ/mol, 22% of their mean size"}, "enthalpy_at_298_K_kJ_per_mol_guessed_as_2RT_less": {"rev-vdW-DF2": 166.4, "r²SCAN-D4": 150.3, "r²SCAN+rVV10": 176.6, "PBE0-D4": 140.1, "range": "36.5 kJ/mol, 23% of their mean size"}}], "parts_of_the_first_static_energy_kJ_per_mol": {"parting_the_rigid_molecules_in_rev-vdW-DF2": 180.0, "their_relaxing_in_the_gas_in_rev-vdW-DF2": -8.6, "the_D4_term_of_r²SCAN-D4": 110.6, "the_D4_term_of_PBE0-D4": 172.8}, "in_rev-vdW-DF2": {"mean_bonds_Å": {"measured": {"Mo–N": 2.091}, "relaxed_crystal": {"Mo–N": 2.097}, "gas": {"Mo–N": 2.097}}, "crystal": {"density_g_per_cm3": 1.326, "short_contacts_between_molecules_Å": {"C···H": 2.68, "C···C": 3.46, "H···H": 2.34}, "space_group": "Pc", "hall_symbol": "P -2yc", "cell_Å_and_degrees": [9.577, 9.636, 18.08, 90.0, 111.295, 90.0], "fractional_sites": "Mo 0.0022 0.2336 0.7516; N 0.7812 0.9923 0.7175; N 0.2683 0.4313 0.7865; N 0.9049 0.2437 0.8170; N 0.9473 0.3788 0.6892; N 0.2283 0.2622 0.6609; N 0.0414 0.9482 0.8432; N 0.8414 0.0844 0.6791; N 0.2040 0.3421 0.8243; N 0.1486 0.1581 0.6776; N 0.1308 0.0375 0.8223; C 0.6553 0.9722 0.5859; C 0.3865 0.4567 0.9182; C 0.2704 0.0780 0.6004; C 0.2696 0.8653 0.8982; C 0.6693 0.9244 0.6618; C 0.3782 0.5006 0.8426; C 0.3050 0.2183 0.6157; C 0.1198 0.8420 0.8879; C 0.7665 0.0732 0.5990; C 0.2744 0.3562 0.9045; C 0.1733 0.0442 0.6404; C 0.2718 0.9877 0.8562; C 0.5775 0.8201 0.6853; C 0.4660 0.6099 0.8199; C 0.3998 0.3144 0.5896; C 0.0459 0.7300 0.9172; C 0.8071 0.1536 0.5391; C 0.2367 0.2725 0.9641; C 0.1084 0.9053 0.6451; C 0.4055 0.0550 0.8477; C 0.6406 0.2768 0.7848; C 0.8296 0.4172 0.8920; C 0.8002 0.1615 0.9135; C 0.9357 0.6213 0.7208; C 0.0028 0.5488 0.6039; C 0.7400 0.5146 0.6011; C 0.7954 0.2739 0.8520; C 0.9073 0.5139 0.6540; H 0.5754 0.9385 0.5286; H 0.4641 0.4916 0.9756; H 0.3103 0.0096 0.5646; H 0.3654 0.8016 0.9316; H 0.2445 0.3519 0.6971; H 0.9255 0.9559 0.8090; H 0.6434 0.7740 0.7433; H 0.5391 0.7359 0.6413; H 0.4771 0.8685 0.6907; H 0.5013 0.5738 0.7715; H 0.5674 0.6384 0.8706; H 0.3988 0.7050 0.7991; H 0.3406 0.3496 0.5281; H 0.5044 0.2631 0.5924; H 0.4286 0.4074 0.6276; H 0.0678 0.7433 0.9811; H 0.0880 0.6272 0.9086; H 0.9236 0.7317 0.8855; H 0.8644 0.2508 0.5648; H 0.7062 0.1776 0.4869; H 0.8838 0.0941 0.5179; H 0.1197 0.2369 0.9399; H 0.2548 0.3339 0.0183; H 0.3077 0.1787 0.9817; H 0.1368 0.8720 0.7072; H 0.1531 0.8280 0.6147; H 0.9851 0.9047 0.6173; H 0.3900 0.0712 0.7850; H 0.4287 0.1576 0.8766; H 0.5047 0.9890 0.8749; H 0.6409 0.3561 0.7410; H 0.5531 0.3029 0.8086; H 0.6154 0.1755 0.7547; H 0.7517 0.4389 0.9229; H 0.8166 0.4982 0.8471; H 0.9450 0.4213 0.9355; H 0.7721 0.0596 0.8842; H 0.7193 0.1853 0.9423; H 0.9129 0.1548 0.9599; H 0.8671 0.5963 0.7564; H 0.9050 0.7260 0.6956; H 0.0547 0.6203 0.7598; H 0.1215 0.5587 0.6426; H 0.9650 0.6472 0.5720; H 0.9926 0.4664 0.5600; H 0.7162 0.4380 0.5528; H 0.7082 0.6184 0.5746; H 0.6711 0.4894 0.6365"}, "gas": {"Mo(C5H8N2)2(C5H7N2)2(NtBu)2": {"search": "The learned potential OrbMol-v2 relaxed 40 shaken starts, with any groups turned, and no other isomer tried. DFT relaxed the shape that it has in the crystal's start, and the potential's lowest. They ended within 0.3 kJ/mol.", "ligand_atoms_at_bonding_distance": "Mo has 6 N", "dipole_D": 1.83, "structure_Å": "Mo -0.339 0.369 -0.080; N 2.233 1.931 -0.635; N -2.246 -1.917 0.632; N -0.589 1.273 -1.563; N -1.504 1.002 1.070; N -0.277 -1.581 2.435; N 2.078 -0.376 -2.010; N 1.371 1.601 0.383; N -1.620 -1.330 -0.441; N 0.632 -0.953 1.642; N 1.205 -1.043 -1.209; C 2.873 3.028 1.220; C -2.989 -2.902 -1.248; C 1.691 -2.103 3.261; C 2.552 -2.508 -2.261; C 3.147 2.780 -0.137; C -3.063 -2.871 0.157; C 0.321 -2.304 3.406; C 2.923 -1.220 -2.642; C 1.747 2.259 1.519; C -2.060 -1.919 -1.592; C 1.848 -1.259 2.142; C 1.479 -2.356 -1.358; C 4.238 3.321 -1.003; C -3.886 -3.703 1.086; C -0.466 -3.113 4.382; C 3.998 -0.724 -3.550; C 1.062 2.097 2.832; C -1.554 -1.563 -2.948; C 3.130 -0.764 1.557; C 0.740 -3.441 -0.646; C -0.039 2.091 -3.793; C -0.459 3.662 -1.870; C -2.370 2.328 -2.839; C -2.827 1.023 3.117; C -2.610 3.083 1.665; C -3.905 1.079 0.842; C -0.865 2.320 -2.512; C -2.692 1.546 1.674; H 3.415 3.678 1.903; H -3.535 -3.549 -1.931; H 2.482 -2.519 3.879; H 3.003 -3.441 -2.587; H -1.243 -1.694 1.998; H 2.198 0.656 -1.773; H 4.121 2.956 -2.034; H 5.233 3.015 -0.640; H 4.225 4.422 -1.028; H -4.960 -3.624 0.855; H -3.736 -3.374 2.125; H -3.618 -4.770 1.021; H 0.192 -3.808 4.920; H -1.247 -3.701 3.875; H -0.964 -2.472 5.127; H 4.717 -1.526 -3.763; H 4.545 0.118 -3.098; H 3.584 -0.375 -4.510; H -0.012 1.914 2.694; H 1.202 2.996 3.451; H 1.461 1.233 3.393; H -1.292 -0.498 -3.001; H -2.311 -1.791 -3.712; H -0.638 -2.127 -3.199; H 3.959 -1.399 1.899; H 3.346 0.274 1.859; H 3.102 -0.781 0.459; H -0.228 -3.662 -1.125; H 1.342 -4.360 -0.650; H 0.528 -3.163 0.396; H 1.035 2.094 -3.552; H -0.238 2.890 -4.525; H -0.290 1.125 -4.256; H -0.665 4.486 -2.572; H 0.612 3.656 -1.622; H -1.028 3.834 -0.945; H -2.591 3.115 -3.577; H -2.958 2.526 -1.930; H -2.689 1.360 -3.254; H -2.893 -0.075 3.114; H -3.737 1.429 3.589; H -1.959 1.318 3.726; H -1.724 3.434 2.215; H -3.508 3.511 2.140; H -2.549 3.457 0.633; H -3.816 1.429 -0.196; H -4.831 1.486 1.278; H -3.959 -0.019 0.834"}}}, "run_times": ["r²SCAN single point on a molecule, to choose its spin, in VASP (87 atoms): 58 s on 32 vCPUs (AMD EPYC).", "rev-vdW-DF2 relaxation of a crystal and its cell in VASP (174 atoms): 3,999 s on 16 vCPUs (AMD EPYC).", "single points on a crystal, up to r²SCAN+rVV10, in VASP (174 atoms): 863 s on 16 vCPUs (AMD EPYC).", "single points on a crystal, up to PBE0, in VASP (174 atoms): 2,403 s on 16 vCPUs (AMD EPYC).", "rev-vdW-DF2 single point on a molecule in its crystal's shape, in VASP (87 atoms): 160 s on 32 vCPUs (AMD EPYC).", "a search of a molecule's shapes, with the learned potential OrbMol-v2 (87 atoms): 497 s on 8 vCPUs (Intel Xeon).", "rev-vdW-DF2 relaxation of a molecule in VASP, 2 runs (87 atoms): 2,731 to 3,712 s each on 32 vCPUs (AMD EPYC).", "single points on a molecule, up to r²SCAN+rVV10, in VASP (87 atoms): 633 s on 32 vCPUs (AMD EPYC).", "single points on a molecule, up to PBE0, in VASP (87 atoms): 1,769 s on 32 vCPUs (AMD EPYC)."]}